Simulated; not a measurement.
{"step": "CH3C(O)NCH* + O* → CH3C(O)NC* + OH*", "face": "Cu(111)", "about": "Part of a network of reactions for the thermal atomic layer deposition of Cu on itself. The slab was cut from the crystal at rev-vdW-DF2's lattice (a = 3.608 Å), and is 6.2 Å thick, with its lowest 50% of atoms held. In rev-vdW-DF2's tests of this slab with Cl, CO and an adatom, a finer k-mesh than the energies' moved an energy of adsorption by up to 0.02 eV (1.4%), a wider cell (where the site was the same) by 0.03 eV (2.2%), and more held layers by 0.04 eV (3.0%), where the percentages are of those energies' mean size.", "method": "Plane-wave PAW DFT in our DFT code. rev-vdW-DF2 made the structures and vibrations, from starts that learned potentials proposed, and r²SCAN+rVV10, optB88-vdW and RPBE are single points on those structures. optB88-vdW is close kin to rev-vdW-DF2, so their agreement shows little, and RPBE has no dispersion, so it binds large fragments too weakly. A star marks what is adsorbed. Each fragment is alone in its cell on a clean face, where a film that grows is crowded and rough. Energies are electronic, with no zero-point energy unless they say so. The slab is Cu64, with its lowest 32 atoms held, in a cell of 0.90 nm² by 25 Å, with a dipole correction. Its k-mesh is 2×2 shifted for structures and 4×4 shifted for energies, which are extrapolated from a Gaussian smearing of 0.2 eV. Each energy had a search for lower electronic states. rev-vdW-DF2's also tested for a magnet, and the other methods have spin only where it found one. Wavenumbers are with the slab held still, so by the reduced mass the stretch of a bond to one of its atoms is too low, by up to about half where that atom is much the lighter. Reactants and products are each at their lowest found, and apart, from runs that aren't among those timed here. Atoms count as bonded within 1.22 times the sum of their covalent radii plus 0.1 Å, and hollows of different stacking aren't told apart.", "search": "The learned potential PET-MAD began 18 scans and 40 guesses with the bonds half made, and refined the lowest, which it also tried at 24 other places. Another learned potential climbed from 32 copies of the lowest tops. DFT tried 4 of the lowest paths, and a lower one may exist. Moves between sites and conformers are taken to be faster than the step. One calculator jumped between all these structures, which is the likely cause of any warning on its trajectory's energy.", "known_errors": ["Against 15 barriers of small molecules on Ru, Rh, Ir and NiAl, derived from measurements (three are those of functionals that match molecular beams, one of them RPBE), the mean absolute error was 0.41 eV (46% of the mean size) in rev-vdW-DF2, 0.50 (55%) in r²SCAN+rVV10, 0.35 (39%) in optB88-vdW and 0.16 (18%) in RPBE. On average rev-vdW-DF2 put the 7 from the gas 0.56 eV (77%) too low, the 5 splittings on the surface 0.29 eV (31%) too low and the 3 recombinations 0.28 eV (22%) too high. In rev-vdW-DF2, 29 differences between them of over 0.2 eV (0.87 on average) were 58% off, and 86% had the right sign. So rev-vdW-DF2 missed our pass mark (0.2 eV and 25%, with differences under 50% off and 85% right in sign). RPBE met it. Trends between faces are barely tested. No measured case had a halogen, a precursor or a large ligand, or was on Mo or a silicide.", "A random 162 steps were searched again on PET-MAD alone, about three times as hard and from another seed. In rev-vdW-DF2 its top was over 0.1 eV lower (about 14% of a typical barrier) in 24, and that much higher in 11. Only 10 of the lower ones were converged saddles that lead to the products, and those were at most 0.5 eV lower.", "As a test of the program alone, VASP made r²SCAN+rVV10 single points on the same structures for 1099 steps of smaller fragments without spin. Its barriers differed from our DFT code's by a mean 0.004 eV (0.6% of their mean size), and by at most 0.03."], "outcome": "The top is a saddle that was converged on DFT's forces, with a negative curvature along its mode. DFT relaxations from its two sides gave the structures before and after it. Those could stop at 0.05 eV/Å, so either may be a shelf and no true minimum.", "top_above_the_reactants_eV": {"rev-vdW-DF2": 0.74, "r²SCAN+rVV10": 0.99, "optB88-vdW": 0.71, "RPBE": 0.48, "range": "0.51 eV, 70% of their mean size (0.28 eV without RPBE)"}, "reaction_energy_eV": {"rev-vdW-DF2": -0.52, "r²SCAN+rVV10": -0.46, "optB88-vdW": -0.51, "RPBE": -0.7, "range": "0.24 eV, 44% of their mean size (0.06 eV without RPBE)", "signs": "agree"}, "rates": {"about": "By transition-state theory, at kT/h over the highest in free energy of the top and the two sides, with no tunnelling, diffusion or count of equivalent paths. Where two fragments meet, a constant is per site, and is to be multiplied by both coverages. The adsorbate's atoms vibrate harmonically on a rigid slab, with imaginary modes and those under 50 cm⁻¹ raised to that, which understates the entropy of what is loosely bound.", "°C": [200, 300, 400], "forward": {"rev-vdW-DF2_zero_point_change_to_the_top_eV": -0.15, "rev-vdW-DF2_prefactor_over_the_top_at_300_°C_per_s": "5.6e+13", "log10_rate_constant_per_s": {"rev-vdW-DF2": [7.4, 8.6, 9.4], "r²SCAN+rVV10": [4.8, 6.4, 7.6], "optB88-vdW": [7.7, 8.9, 9.7], "RPBE": [10.2, 10.9, 11.4], "range": [5.4, 4.5, 3.8], "range_without_RPBE": [2.9, 2.5, 2.1]}}, "backward": {"rev-vdW-DF2_zero_point_change_to_the_top_eV": -0.12, "rev-vdW-DF2_prefactor_over_the_top_at_300_°C_per_s": "5.8e+12", "log10_rate_constant_per_s": {"rev-vdW-DF2": [0.6, 2.8, 4.2], "r²SCAN+rVV10": [-1.3, 1.1, 2.9], "optB88-vdW": [1.1, 3.1, 4.6], "RPBE": [1.5, 3.5, 4.8], "range": [2.8, 2.4, 1.9], "range_without_RPBE": [2.4, 2.0, 1.7]}}}, "in_rev-vdW-DF2": {"apart": {"CH3C(O)NCH*": "C to 2 Cu; N to 2 Cu; O to 1 Cu", "O*": "O to 3 Cu", "CH3C(O)NC*": "C to 3 Cu; O to 1 Cu", "OH*": "O to 3 Cu"}, "along_the_path": {"before": {"eV_against_the_top_on_the_structures_mesh": -0.56, "parting_C1–H2_Å": 1.1, "forming_H2–O10_Å": 2.31, "bonded": "C to 1 Cu; O to 1 Cu; O to 3 Cu"}, "top": {"eV_against_the_top_on_the_structures_mesh": 0.0, "parting_C1–H2_Å": 1.36, "forming_H2–O10_Å": 1.25, "bonded": "C to 1 Cu; O to 1 Cu; O to 3 Cu"}, "after": {"eV_against_the_top_on_the_structures_mesh": -0.99, "parting_C1–H2_Å": 4.45, "forming_H2–O10_Å": 0.97, "bonded": "C to 3 Cu; O to 1 Cu; O to 3 Cu"}}, "at_the_top": {"bonds_to_the_slab_Å": {"C1–Cu(s)": [1.95], "O9–Cu(s)": [2.09], "O10–Cu(s)": [1.96, 1.96, 2.04]}, "own_bonds_Å": {"C1–H2": 1.36, "C1–N3": 1.24, "N3–C4": 1.38, "C4–C5": 1.49, "C4–O9": 1.24, "H2–O10": 1.25}, "bader_charge_e": -1.06, "bader_charges_e": {"C1": 0.47, "N3": -1.27, "C4": 1.3, "C5": 0.03, "O9": -1.12, "O10": -1.02}, "work_function_eV": {"clean": 5.02, "with_it": 4.26}, "d_band_centre_of_the_bonded_atoms_when_clean_eV": -2.44, "largest_move_of_a_slab_atom_Å": 0.15, "wavenumbers_cm-1": "1395i 23 70 86 90 111 149 240 293 308 335 410 446 537 565 615 826 974 1005 1055 1200 1237 1346 1406 1418 1518 1682 2942 3016 3073", "structure_Å": "C1 0.00 0.00 1.98; H2 1.14 0.73 1.87; N3 -0.53 -0.54 2.96; C4 -1.56 -1.46 3.10; C5 -2.36 -1.37 4.35; H6 -2.99 -2.26 4.47; H7 -1.71 -1.22 5.22; H8 -3.01 -0.48 4.28; O9 -1.80 -2.31 2.22; O10 2.07 1.32 1.28; Cu(s) -0.36 -0.02 0.06; Cu(s) -1.59 -2.26 0.14; Cu(s) 2.29 -0.12 -0.03; Cu(s) 0.92 2.26 0.01; Cu(s) 3.53 2.18 0.14"}}, "run_times": ["a search for a fragment's poses with the learned potential PET-MAD (73 atoms): 891 s on 16 vCPUs (Intel Xeon).", "a search for a step's saddles with the learned potential PET-MAD (74 atoms): 786 s on 16 vCPUs (AMD EPYC).", "rev-vdW-DF2 search for a saddle and its ends in our DFT code, with the learned potential PET-MAD choosing the steps, 2 runs (74 atoms): 488 to 2,139 s each on 16 vCPUs (AMD EPYC, Intel Xeon).", "rev-vdW-DF2 relaxation of a slab in our DFT code (64 atoms): 33 s on 16 vCPUs (AMD EPYC).", "rev-vdW-DF2 single point on a slab in our DFT code, with a search for lower electronic states, 3 runs (64 to 74 atoms): 22 to 396 s each on 16 vCPUs (AMD EPYC).", "r²SCAN+rVV10 single point on a slab in our DFT code, with a search for lower electronic states, 2 runs (64 to 74 atoms): 198 to 210 s each on 16 vCPUs (AMD EPYC).", "optB88-vdW single point on a slab in our DFT code, with a search for lower electronic states, 2 runs (64 to 74 atoms): 73 to 125 s each on 16 vCPUs (Intel Xeon).", "RPBE single point on a slab in our DFT code, with a search for lower electronic states, 2 runs (64 to 74 atoms): 50 to 162 s each on 16 vCPUs (AMD EPYC, Intel Xeon).", "searches for saddles and their ends with a learned potential, and not DFT (74 atoms): 35 s on one shared H100.", "rev-vdW-DF2 force constants of an adsorbate by finite differences in our DFT code, 2 runs (74 atoms): 481 to 757 s each on 16 vCPUs (AMD EPYC, Intel Xeon)."]}